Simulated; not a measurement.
{"material": "In₀.₈₇₅Al₀.₁₂₅P₀.₃₁₂₅Sb₀.₆₈₇₅/Zn₀.₈₁₂₅Cd₀.₁₈₇₅Te on CdSe₀.₅Te₀.₅(110)", "family": "junctions between semiconductors of different families", "design": {"substrate": "CdSe0.5Te0.5", "face": "110", "first": "In0.875Al0.125P0.3125Sb0.6875", "second": "Zn0.8125Cd0.1875Te"}, "junction": "In₀.₈₇₅Al₀.₁₂₅P₀.₃₁₂₅Sb₀.₆₈₇₅/Zn₀.₈₁₂₅Cd₀.₁₈₇₅Te on CdSe₀.₅Te₀.₅(110)", "substrate": "CdSe0.5Te0.5", "face": "110", "method": "VASP 6.6.1. Each layer is strained to the substrate's lattice and relaxed in r²SCAN+rVV10. Its band edges are HSE06's, plus the shift that spin–orbit coupling gives the valence edge in r²SCAN. A superlattice of the two, relaxed in r²SCAN, lines them up. An alloy's conduction edge is the centre of its lowest unfolded valley. In the first layer, high levels have a lower weight in that centre, which falls to nothing between 1.2 and 1.6 eV above the mean energy of the lower half of the valley's weight. In both layers, the small cell gives only each valley's mean over its equivalent points, which is split as the same strain splits it in the parent crystals, by their HSE06 runs. A parent with no gap, or with no run under this sign of strain, takes a similar crystal's splitting. An alloy's valence edge comes from the centre of its cell's three top levels, split again by the standard three-band formula, with its parents' calculated splitting under this strain and the cell's own strength of spin–orbit coupling. In the first layer, r²SCAN mixes the top of the valence band with conduction levels, so the spin–orbit shift is instead the three-band formula's, with a strength that is interpolated in composition between r²SCAN runs of layers in which the bands don't mix.", "check_against_measurements": {"summary": "Against 14 measured junctions between families, the barrier for holes missed by 0.38 eV on average and by up to 0.75. Ten have germanium or its tin alloy as one side, six of them from one laboratory, and all ten steps came out too large in size. Only two join a III–V to a II–VI, and both came out about 0.2 eV too small. The other two, with silicon and copper chloride, came out 0.6 eV too small, and silicon-rich layers were left out of these rules after that was seen. Ten were measured on (001), where the offset depends on the interface's make-up, and all were calculated on (110). Barriers for electrons missed by 0.34 on average, their changes were no better than predicting none, and the gaps weren't scored.", "properties": {"barrier for holes": {"bar": "missed, with values 0.38 eV off on average against a bar of 0.34, though its error in a change is 0.17 where predicting no change has 0.49", "least_change_taken_as_resolved": "0.65 eV"}}, "failed": {"barrier for electrons": "an error in a change of 0.34 eV, against a bar of 0.17 and 0.33 for predicting no change"}}, "limits": "The atoms are at rest and the interfaces abrupt. Each layer is taken as coherent and uniform, whether or not it could be grown so. This method's gaps are mostly too small, by up to about 0.3 eV in cubic III–V compounds, 0.5 in cubic II–VI ones and 0.9 in ZnO, so it can close a narrow gap that is really open. Real interfaces between families mix and dope each other, which is left out. Against the centre of the top levels in cells of 256 atoms, in r²SCAN without spin–orbit coupling, an alloy's valence edge was mostly within 0.04 eV, but up to 0.12 too low in alloys of very unlike anions, whose highest, partly localised level lay up to 0.18 above it. The small cell also mixes the valleys, so the conduction edge can lie 0.3 eV or more above the cell's lowest level, and is then uncertain by about 0.1. The interpolated coupling is only approximate, above all where the valence and conduction bands come close in HSE06 too. The three-band formula leaves out any real mixing of those bands under strain. The check against measurements was made without the lower weight of high levels, the parents' splitting of the valleys or the interpolated coupling, so it doesn't test those steps.", "definition": "A barrier is the step in energy that a carrier meets in passing from the first layer into the second, as the mean of the superlattice's two interfaces. For electrons it is the second layer's conduction edge less the first's, and for holes the first layer's valence edge less the second's.", "barriers_eV": {"HSE06": {"electrons": 0.717, "holes": 0.486}, "HSE06 with spin–orbit coupling": {"electrons": 0.717, "holes": 0.432}}, "alignment_as_calculated": "of type I, with both carriers in the first layer, though its smaller barrier is near enough to zero for the method's error to change the type", "first_layer": {"material": "In0.875Al0.125P0.3125Sb0.6875", "cell": "one special quasirandom structure of 32 atoms", "unstrained_a_by_Vegards_law_A": 6.279, "mean_strain_in_plane_percent": 0.68, "strain_along_growth_axis_percent": -0.45, "mean_tensile_stress_in_plane_GPa": 0.9, "mean_bond_lengths_A": {"Al–P": 2.483, "Al–Sb": 2.677, "In–P": 2.612, "In–Sb": 2.81}, "band_gap_eV": {"HSE06": 0.507, "HSE06 with spin–orbit coupling": 0.359}, "HSE06_valleys_above_conduction_edge_eV": {"Γ": [0.0], "L": [0.66, 0.66, 0.76, 0.76], "Δ": [1.21, 1.21, 1.24], "X": [1.22, 1.22, 1.24]}, "splitting_of_top_two_valence_bands_by_the_three_band_formula_eV": 0.053, "small_cells_own_highest_level_above_the_valence_edge_without_the_coupling_eV": 0.043, "structure_before_relaxing": {"cell_A": [[8.941, 0.0, 0.0], [0.0, 12.644, 0.0], [0.0, 0.0, 8.844]], "symbols": ["In", "P", "In", "P", "In", "Sb", "In", "P", "In", "Sb", "In", "Sb", "In", "P", "In", "Sb", "In", "Sb", "In", "Sb", "In", "Sb", "In", "P", "In", "Sb", "Al", "Sb", "Al", "Sb", "In", "Sb"], "positions_A": [[0.0, 0.0, 1.105], [0.0, 1.58, 3.316], [2.235, 3.161, 3.316], [2.235, 4.742, 1.105], [0.0, 0.0, 5.527], [0.0, 1.58, 7.738], [2.235, 3.161, 7.738], [2.235, 4.742, 5.527], [0.0, 6.322, 1.105], [0.0, 7.902, 3.316], [2.235, 9.483, 3.316], [2.235, 11.064, 1.105], [0.0, 6.322, 5.527], [0.0, 7.902, 7.738], [2.235, 9.483, 7.738], [2.235, 11.064, 5.527], [4.47, 0.0, 1.105], [4.47, 1.58, 3.316], [6.705, 3.161, 3.316], [6.705, 4.742, 1.105], [4.47, 0.0, 5.527], [4.47, 1.58, 7.738], [6.705, 3.161, 7.738], [6.705, 4.742, 5.527], [4.47, 6.322, 1.105], [4.47, 7.902, 3.316], [6.705, 9.483, 3.316], [6.705, 11.064, 1.105], [4.47, 6.322, 5.527], [4.47, 7.902, 7.738], [6.705, 9.483, 7.738], [6.705, 11.064, 5.527]]}, "structure_after_relaxing": {"cell_A": [[8.941, 0.0, 0.0], [0.0, 12.644, 0.0], [0.0, 0.0, 8.84]], "symbols": ["In", "P", "In", "P", "In", "Sb", "In", "P", "In", "Sb", "In", "Sb", "In", "P", "In", "Sb", "In", "Sb", "In", "Sb", "In", "Sb", "In", "P", "In", "Sb", "Al", "Sb", "Al", "Sb", "In", "Sb"], "positions_A": [[-0.018, 0.192, 1.274], [0.021, 1.763, 3.36], [2.125, 3.33, 3.344], [2.182, 4.759, 1.12], [0.004, 0.158, 5.373], [0.009, 1.713, 7.71], [2.244, 3.418, 7.711], [2.304, 4.852, 5.51], [0.116, 6.312, 0.989], [-0.055, 7.869, 3.318], [2.266, 9.415, 3.342], [2.183, 11.054, 1.088], [0.0, 6.233, 5.608], [0.025, 7.76, 7.704], [2.086, 9.309, 7.7], [2.173, 11.07, 5.541], [4.499, -0.014, 1.099], [4.453, 1.682, 3.338], [6.821, 3.23, 3.466], [6.73, 4.751, 1.105], [4.478, -0.045, 5.536], [4.447, 1.674, 7.716], [6.679, 3.312, 7.561], [6.637, 4.848, 5.506], [4.324, 6.195, 1.143], [4.539, 7.782, 3.442], [6.695, 9.385, 3.331], [6.766, 10.966, 1.181], [4.472, 6.063, 5.506], [4.45, 7.718, 7.627], [6.859, 9.279, 7.726], [6.774, 10.985, 5.455]]}}, "second_layer": {"material": "Zn0.8125Cd0.1875Te", "cell": "one special quasirandom structure of 32 atoms", "unstrained_a_by_Vegards_law_A": 6.169, "mean_strain_in_plane_percent": 2.48, "strain_along_growth_axis_percent": -1.72, "mean_tensile_stress_in_plane_GPa": 2.2, "mean_bond_lengths_A": {"Cd–Te": 2.821, "Zn–Te": 2.675}, "band_gap_eV": {"HSE06": 1.71, "HSE06 with spin–orbit coupling": 1.508}, "HSE06_valleys_above_conduction_edge_eV": {"Γ": [0.0], "L": [0.54, 0.54, 0.84, 0.84], "X": [1.17, 1.17, 1.07], "Δ": [1.12, 1.12, 1.11]}, "splitting_of_top_two_valence_bands_from_its_parents_under_this_strain_eV": 0.193, "small_cells_own_highest_level_above_the_valence_edge_eV": -0.005, "structure_before_relaxing": {"cell_A": [[8.941, 0.0, 0.0], [0.0, 12.644, 0.0], [0.0, 0.0, 8.597]], "symbols": ["Zn", "Te", "Zn", "Te", "Zn", "Te", "Zn", "Te", "Zn", "Te", "Zn", "Te", "Zn", "Te", "Zn", "Te", "Zn", "Te", "Zn", "Te", "Cd", "Te", "Cd", "Te", "Zn", "Te", "Zn", "Te", "Cd", "Te", "Zn", "Te"], "positions_A": [[0.0, 0.0, 1.075], [0.0, 1.58, 3.224], [2.235, 3.161, 3.224], [2.235, 4.742, 1.075], [0.0, 0.0, 5.373], [0.0, 1.58, 7.522], [2.235, 3.161, 7.522], [2.235, 4.742, 5.373], [0.0, 6.322, 1.075], [0.0, 7.902, 3.224], [2.235, 9.483, 3.224], [2.235, 11.064, 1.075], [0.0, 6.322, 5.373], [0.0, 7.902, 7.522], [2.235, 9.483, 7.522], [2.235, 11.064, 5.373], [4.47, 0.0, 1.075], [4.47, 1.58, 3.224], [6.705, 3.161, 3.224], [6.705, 4.742, 1.075], [4.47, 0.0, 5.373], [4.47, 1.58, 7.522], [6.705, 3.161, 7.522], [6.705, 4.742, 5.373], [4.47, 6.322, 1.075], [4.47, 7.902, 3.224], [6.705, 9.483, 3.224], [6.705, 11.064, 1.075], [4.47, 6.322, 5.373], [4.47, 7.902, 7.522], [6.705, 9.483, 7.522], [6.705, 11.064, 5.373]]}, "structure_after_relaxing": {"cell_A": [[8.941, 0.0, 0.0], [0.0, 12.644, 0.0], [0.0, 0.0, 8.574]], "symbols": ["Zn", "Te", "Zn", "Te", "Zn", "Te", "Zn", "Te", "Zn", "Te", "Zn", "Te", "Zn", "Te", "Zn", "Te", "Zn", "Te", "Zn", "Te", "Cd", "Te", "Cd", "Te", "Zn", "Te", "Zn", "Te", "Cd", "Te", "Zn", "Te"], "positions_A": [[0.014, -0.053, 1.102], [0.001, 1.576, 3.204], [2.197, 3.151, 3.174], [2.222, 4.795, 1.069], [0.018, -0.051, 5.337], [0.099, 1.476, 7.515], [2.185, 3.147, 7.542], [2.127, 4.672, 5.361], [0.009, 6.325, 1.079], [0.015, 7.918, 3.199], [2.202, 9.458, 3.177], [2.229, 11.084, 1.09], [0.018, 6.33, 5.344], [0.005, 7.902, 7.512], [2.199, 9.466, 7.542], [2.134, 10.967, 5.348], [4.458, -0.027, 1.106], [4.478, 1.701, 3.132], [6.75, 3.156, 3.171], [6.704, 4.879, 1.151], [4.459, -0.068, 5.328], [4.354, 1.594, 7.591], [6.735, 3.107, 7.541], [6.813, 4.759, 5.273], [4.451, 6.354, 1.088], [4.467, 8.036, 3.137], [6.751, 9.469, 3.174], [6.715, 11.108, 1.072], [4.447, 6.302, 5.353], [4.471, 8.02, 7.588], [6.749, 9.47, 7.534], [6.812, 10.994, 5.353]]}}, "superlattice_before_relaxing": {"cell_A": [[8.941, 0.0, 0.0], [0.0, 12.644, 0.0], [0.0, 0.0, 34.827]], "symbols": ["In", "P", "In", "P", "In", "Sb", "In", "P", "In", "Sb", "In", "Sb", "In", "P", "In", "Sb", "In", "Sb", "In", "Sb", "In", "Sb", "In", "P", "In", "Sb", "Al", "Sb", "Al", "Sb", "In", "Sb", "In", "P", "In", "P", "In", "Sb", "In", "P", "In", "Sb", "In", "Sb", "In", "P", "In", "Sb", "In", "Sb", "In", "Sb", "In", "Sb", "In", "P", "In", "Sb", "Al", "Sb", "Al", "Sb", "In", "Sb", "Zn", "Te", "Zn", "Te", "Zn", "Te", "Zn", "Te", "Zn", "Te", "Zn", "Te", "Zn", "Te", "Zn", "Te", "Zn", "Te", "Zn", "Te", "Cd", "Te", "Cd", "Te", "Zn", "Te", "Zn", "Te", "Cd", "Te", "Zn", "Te", "Zn", "Te", "Zn", "Te", "Zn", "Te", "Zn", "Te", "Zn", "Te", "Zn", "Te", "Zn", "Te", "Zn", "Te", "Zn", "Te", "Zn", "Te", "Cd", "Te", "Cd", "Te", "Zn", "Te", "Zn", "Te", "Cd", "Te", "Zn", "Te"], "positions_A": [[8.923, 0.192, 1.274], [0.021, 1.763, 3.36], [2.125, 3.33, 3.344], [2.182, 4.759, 1.12], [0.004, 0.158, 5.373], [0.009, 1.713, 7.71], [2.244, 3.418, 7.711], [2.304, 4.852, 5.51], [0.116, 6.312, 0.989], [8.886, 7.869, 3.318], [2.266, 9.415, 3.342], [2.183, 11.054, 1.088], [0.0, 6.233, 5.608], [0.025, 7.76, 7.704], [2.086, 9.309, 7.7], [2.173, 11.07, 5.541], [4.499, 12.63, 1.099], [4.453, 1.682, 3.338], [6.821, 3.23, 3.466], [6.73, 4.751, 1.105], [4.478, 12.599, 5.536], [4.447, 1.674, 7.716], [6.679, 3.312, 7.561], [6.637, 4.848, 5.506], [4.324, 6.195, 1.143], [4.539, 7.782, 3.442], [6.695, 9.385, 3.331], [6.766, 10.966, 1.181], [4.472, 6.063, 5.506], [4.45, 7.718, 7.627], [6.859, 9.279, 7.726], [6.774, 10.985, 5.455], [8.923, 0.192, 10.114], [0.021, 1.763, 12.199], [2.125, 3.33, 12.184], [2.182, 4.759, 9.959], [0.004, 0.158, 14.213], [0.009, 1.713, 16.55], [2.244, 3.418, 16.551], [2.304, 4.852, 14.35], [0.116, 6.312, 9.829], [8.886, 7.869, 12.157], [2.266, 9.415, 12.181], [2.183, 11.054, 9.927], [0.0, 6.233, 14.448], [0.025, 7.76, 16.543], [2.086, 9.309, 16.539], [2.173, 11.07, 14.38], [4.499, 12.63, 9.939], [4.453, 1.682, 12.177], [6.821, 3.23, 12.306], [6.73, 4.751, 9.944], [4.478, 12.599, 14.375], [4.447, 1.674, 16.556], [6.679, 3.312, 16.401], [6.637, 4.848, 14.345], [4.324, 6.195, 9.983], [4.539, 7.782, 12.282], [6.695, 9.385, 12.17], [6.766, 10.966, 10.021], [4.472, 6.063, 14.346], [4.45, 7.718, 16.467], [6.859, 9.279, 16.565], [6.774, 10.985, 14.295], [0.014, 12.591, 18.781], [0.001, 1.576, 20.883], [2.197, 3.151, 20.853], [2.222, 4.795, 18.748], [0.018, 12.593, 23.016], [0.099, 1.476, 25.194], [2.185, 3.147, 25.221], [2.127, 4.672, 23.04], [0.009, 6.325, 18.758], [0.015, 7.918, 20.878], [2.202, 9.458, 20.856], [2.229, 11.084, 18.769], [0.018, 6.33, 23.023], [0.005, 7.902, 25.191], [2.199, 9.466, 25.221], [2.134, 10.967, 23.027], [4.458, 12.617, 18.785], [4.478, 1.701, 20.811], [6.75, 3.156, 20.85], [6.704, 4.879, 18.83], [4.459, 12.576, 23.007], [4.354, 1.594, 25.27], [6.735, 3.107, 25.22], [6.813, 4.759, 22.952], [4.451, 6.354, 18.767], [4.467, 8.036, 20.816], [6.751, 9.469, 20.853], [6.715, 11.108, 18.751], [4.447, 6.302, 23.032], [4.471, 8.02, 25.267], [6.749, 9.47, 25.213], [6.812, 10.994, 23.032], [0.014, 12.591, 27.355], [0.001, 1.576, 29.457], [2.197, 3.151, 29.427], [2.222, 4.795, 27.322], [0.018, 12.593, 31.59], [0.099, 1.476, 33.768], [2.185, 3.147, 33.795], [2.127, 4.672, 31.614], [0.009, 6.325, 27.332], [0.015, 7.918, 29.452], [2.202, 9.458, 29.43], [2.229, 11.084, 27.343], [0.018, 6.33, 31.597], [0.005, 7.902, 33.765], [2.199, 9.466, 33.795], [2.134, 10.967, 31.601], [4.458, 12.617, 27.359], [4.478, 1.701, 29.385], [6.75, 3.156, 29.424], [6.704, 4.879, 27.404], [4.459, 12.576, 31.581], [4.354, 1.594, 33.844], [6.735, 3.107, 33.795], [6.813, 4.759, 31.527], [4.451, 6.354, 27.341], [4.467, 8.036, 29.39], [6.751, 9.469, 29.427], [6.715, 11.108, 27.325], [4.447, 6.302, 31.606], [4.471, 8.02, 33.841], [6.749, 9.47, 33.787], [6.812, 10.994, 31.606]]}, "superlattice_after_relaxing": {"cell_A": [[8.941, 0.0, 0.0], [0.0, 12.644, 0.0], [0.0, 0.0, 34.827]], "symbols": ["In", "P", "In", "P", "In", "Sb", "In", "P", "In", "Sb", "In", "Sb", "In", "P", "In", "Sb", "In", "Sb", "In", "Sb", "In", "Sb", "In", "P", "In", "Sb", "Al", "Sb", "Al", "Sb", "In", "Sb", "In", "P", "In", "P", "In", "Sb", "In", "P", "In", "Sb", "In", "Sb", "In", "P", "In", "Sb", "In", "Sb", "In", "Sb", "In", "Sb", "In", "P", "In", "Sb", "Al", "Sb", "Al", "Sb", "In", "Sb", "Zn", "Te", "Zn", "Te", "Zn", "Te", "Zn", "Te", "Zn", "Te", "Zn", "Te", "Zn", "Te", "Zn", "Te", "Zn", "Te", "Zn", "Te", "Cd", "Te", "Cd", "Te", "Zn", "Te", "Zn", "Te", "Cd", "Te", "Zn", "Te", "Zn", "Te", "Zn", "Te", "Zn", "Te", "Zn", "Te", "Zn", "Te", "Zn", "Te", "Zn", "Te", "Zn", "Te", "Zn", "Te", "Zn", "Te", "Cd", "Te", "Cd", "Te", "Zn", "Te", "Zn", "Te", "Cd", "Te", "Zn", "Te"], "positions_A": [[8.936, 0.109, 1.415], [0.015, 1.798, 3.389], [2.14, 3.347, 3.387], [2.197, 4.673, 1.113], [0.001, 0.167, 5.387], [0.011, 1.711, 7.728], [2.248, 3.416, 7.719], [2.305, 4.871, 5.542], [0.123, 6.187, 1.133], [8.887, 7.882, 3.352], [2.278, 9.423, 3.316], [2.185, 11.031, 1.043], [0.002, 6.262, 5.654], [0.029, 7.778, 7.751], [2.087, 9.329, 7.723], [2.168, 11.066, 5.537], [4.471, 12.607, 1.201], [4.461, 1.704, 3.389], [6.811, 3.277, 3.519], [6.713, 4.695, 1.11], [4.481, 12.588, 5.562], [4.452, 1.668, 7.743], [6.683, 3.314, 7.609], [6.639, 4.866, 5.57], [4.318, 6.159, 1.183], [4.538, 7.773, 3.462], [6.684, 9.396, 3.298], [6.748, 10.977, 1.146], [4.475, 6.074, 5.544], [4.452, 7.742, 7.646], [6.862, 9.293, 7.733], [6.779, 10.975, 5.446], [8.928, 0.189, 10.127], [0.028, 1.77, 12.197], [2.129, 3.342, 12.156], [2.19, 4.771, 9.951], [-0.005, 0.198, 14.231], [-0.007, 1.66, 16.611], [2.267, 3.273, 16.34], [2.306, 4.868, 14.305], [0.12, 6.317, 9.869], [8.895, 7.87, 12.206], [2.269, 9.438, 12.246], [2.188, 11.054, 9.97], [-0.003, 6.262, 14.522], [-0.004, 7.748, 16.658], [2.109, 9.229, 16.546], [2.169, 11.091, 14.457], [4.5, 12.636, 9.977], [4.451, 1.681, 12.22], [6.824, 3.231, 12.334], [6.728, 4.764, 9.984], [4.493, 12.618, 14.44], [4.484, 1.604, 16.684], [6.679, 3.295, 16.416], [6.642, 4.847, 14.382], [4.325, 6.218, 9.997], [4.538, 7.789, 12.302], [6.7, 9.379, 12.172], [6.768, 10.97, 10.031], [4.483, 6.071, 14.367], [4.473, 7.655, 16.53], [6.833, 9.247, 16.482], [6.782, 11.002, 14.269], [0.003, 12.662, 18.672], [-0.001, 1.542, 20.866], [2.18, 3.121, 20.832], [2.203, 4.848, 18.78], [0.017, 12.586, 23.007], [0.096, 1.485, 25.176], [2.183, 3.158, 25.215], [2.122, 4.668, 23.015], [0.005, 6.438, 18.61], [0.007, 7.917, 20.832], [2.189, 9.457, 20.855], [2.214, 11.098, 18.775], [0.01, 6.325, 22.974], [-0.001, 7.891, 25.152], [2.195, 9.455, 25.202], [2.132, 10.963, 23.019], [4.469, 12.641, 18.733], [4.473, 1.689, 20.796], [6.762, 3.122, 20.8], [6.739, 4.875, 18.796], [4.454, 12.573, 22.995], [4.352, 1.605, 25.246], [6.731, 3.116, 25.163], [6.802, 4.759, 22.883], [4.466, 6.326, 18.755], [4.468, 8.049, 20.773], [6.756, 9.468, 20.857], [6.73, 11.091, 18.742], [4.437, 6.308, 22.989], [4.467, 8.01, 25.242], [6.744, 9.462, 25.206], [6.806, 10.995, 23.029], [0.012, 12.598, 27.338], [-0.001, 1.58, 29.451], [2.201, 3.153, 29.464], [2.221, 4.789, 27.335], [0.031, 12.581, 31.573], [0.148, 1.518, 33.74], [2.175, 3.297, 34.01], [2.127, 4.666, 31.671], [0.007, 6.32, 27.296], [0.006, 7.921, 29.405], [2.2, 9.443, 29.376], [2.226, 11.087, 27.306], [0.019, 6.302, 31.519], [0.023, 7.9, 33.657], [2.171, 9.515, 33.745], [2.136, 10.962, 31.528], [4.454, 12.624, 27.325], [4.479, 1.701, 29.356], [6.748, 3.16, 29.384], [6.704, 4.874, 27.358], [4.451, 12.566, 31.542], [4.314, 1.665, 33.754], [6.751, 3.074, 33.737], [6.803, 4.758, 31.481], [4.453, 6.352, 27.318], [4.468, 8.032, 29.369], [6.745, 9.48, 29.417], [6.711, 11.112, 27.31], [4.438, 6.301, 31.589], [4.442, 8.042, 33.824], [6.77, 9.482, 33.822], [6.81, 10.991, 31.612]]}, "run_times": ["r²SCAN+rVV10 relaxation of a strained layer in VASP, 2 runs (32 atoms): 2,336 to 3,211 s each on 16 vCPUs (AMD EPYC, Intel Xeon).", "r²SCAN and HSE06 levels of a strained layer in VASP, 2 runs (32 atoms): 2,142 to 2,819 s each on 16 vCPUs (AMD EPYC, Intel Xeon).", "r²SCAN levels of a strained layer, without and with spin–orbit coupling, in VASP, 2 runs (32 atoms): 740 to 784 s each on 16 vCPUs (AMD EPYC).", "r²SCAN relaxation of the superlattice in VASP (128 atoms): 3,750 s on 60 vCPUs (AMD EPYC)."]}